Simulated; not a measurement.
{"formula": "NiI2", "space_group": "R-3m", "property": "the electronic and static permittivities, Born charges and optical vibrations at Γ", "method": {"name": "the dielectric response, starting from the crystal as relaxed in r²SCAN+D3", "program": "our DFT code", "run_in": "PBEsol+U", "as_run": ["Perturbation theory here doesn't take r²SCAN+D3 with spin, so the crystal was relaxed again in PBEsol+U, with a U of 6.2 eV on Ni. Its cell is then 0.7% larger, and its gap on the k-mesh is 1.28 eV."], "in_general": "Perturbation theory gives the electronic permittivity and Born charges, without dispersion corrections. Where it can't take the ground state's functional, the crystal is relaxed in another. Harmonic vibrations give the ions' part. Against measurements, r²SCAN's electronic permittivity was typically 5% off (HSE06's 2%), at worst 31% high or 66% low, and the top frequency 3%. Across 120 crystals, r²SCAN's static permittivity was typically 4% off below 20, and 21% above. Our DFT code gives the electrons' response and force constants. A repeat uses VASP. Our own scripts take slopes where VASP gives only forces or Berry phases, impose symmetry and sum rules, find the modes, and apply Gonze and Lee's formulas.", "caveats": ["In our tests on other crystals, without a U, PBEsol's electronic permittivity was typically 10% above measurement, and more at narrow gaps."]}, "notes": ["Our DFT code calculated the response to a field and the vibrations at Γ by perturbation theory in PBEsol+U, for the relaxed crystal, in its magnetic order."], "values": {"electronic_permittivity": 6.47, "static_permittivity": 7.9, "refractive_index": 2.543, "birefringence": 0.379, "lowest_optical_vibration_at_Γ_in_cm⁻¹": 68, "highest_vibration_at_Γ_without_the_longitudinal_shift_in_cm⁻¹": 186, "highest_vibration_at_Γ_with_the_longitudinal_shift_in_cm⁻¹": 189}, "structure": {"cell": {"a": 3.932, "c": 19.763}, "sites": [["Ni", "3a", 0, 0, 0], ["I", "6c", 0, 0, 0.2559]], "relaxed_in": "r²SCAN+D3", "starting_structure": "a calculated one from the Materials Project"}, "notes_on_the_results": {"notes": ["Perturbation theory here doesn't take r²SCAN+D3 with spin, so the crystal was relaxed again in PBEsol+U, with a U of 6.2 eV on Ni. Its cell is then 0.7% larger, and its gap on the k-mesh is 1.28 eV. In our tests on other crystals, without a U, PBEsol's electronic permittivity was typically 10% above measurement, and more at narrow gaps.", "Electronic permittivity ε∞, with the ions held: 7.09 in the plane of a and b and 5.22 along c, with a mean of 6.47. Well below the gap and above the vibrations, the mean gives a refractive index of 2.543, and the birefringence is 0.379, with the lower index for a field along c.", "Born charges in e, as means over directions: Ni +1.61 (principal values +0.77, +2.02 and +2.02), I −0.80 (principal values −1.01, −1.01 and −0.39).", "Static permittivity, with the ions free and the cell held: 9.08 in the plane of a and b and 5.42 along c, with a mean of 7.86. Of the 1.39 that the ions add to the mean, 1.32 comes from the vibration at 155 cm⁻¹ (kinetic energy 81% Ni and 19% I). The polar vibrations' mean frequency, weighted by what each adds and taken over inverse squares, is 156 cm⁻¹.", "Optical vibrations at Γ, without the longitudinal shift, in cm⁻¹: 68 (×2), 122, 155* (×2), 186*. Those marked * are infrared-active. The lowest one's kinetic energy is 100% I, and the highest one's 81% Ni and 19% I. With the field that a long polar wave brings, the highest frequency in any direction is 189 cm⁻¹."]}, "run_times": {"this_calculation": ["Our DFT code, PBEsol+U single point (6 atoms, 64 k-points, spin-polarised): 4 s on 4 vCPUs (AMD EPYC).", "Our DFT code, PBEsol+U relaxation, 2 runs (6 atoms, spin-polarised): 20 s (256 k-points, 3 steps) and 36 s (64 k-points, 7 steps) on 4 vCPUs (AMD EPYC).", "Our DFT code, PBEsol+U single point with band energies, 5 runs (6 atoms, 256 k-points, spin-polarised): from 9 s (bands at 12 k-points) to 14 s (bands at 53 k-points) on 4 vCPUs (AMD EPYC), summing to 57 s.", "Our DFT code, PBEsol+U DFPT Γ-point phonons, permittivity and Born charges with their ground state (6 atoms, 128 k-points, 128-point k-mesh for the field's response in a reduced basis, spin-polarised): 4.0 min on 16 vCPUs (AMD EPYC).", "Together these used 72 vCPU-minutes."]}}